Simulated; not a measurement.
{"formula": "Zr3Cu4Sn6", "space_group": "I4/mmm", "property": "Mössbauer parameters", "of": {"nucleus": "119Sn"}, "method": {"name": "r²SCAN", "program": "dft", "known_error": "In our tests its isomer shifts missed 27 measured ones by 0.12 mm/s on average, and its splittings were typically a quarter off, and too large for tin(II)."}, "notes": ["The parameters are for atoms at rest. Velocities are for the γ ray of 23.87 keV. The splitting has the sign of eQVzz, for the excited level's tabulated quadrupole moment Q of −132 mb (Stone, IAEA, INDC(NDS)-0833, 2021). A site's number counts its element's sites in the structure's order.", "The isomer shift is against CaSnO₃ or SnO₂, from the density at the nucleus by a straight line that is fitted to the measured shifts of 27 sites. How well it ranks similar crystals hasn't been tested.", "Spin–orbit coupling is left out, which can move the gradients at and beside Sn. In our tests it moved some heavy elements' by next to nothing, and Bi's in Bi₂Se₃ by over half."], "values": {"sites": {"Sn1": {"isomer_shift_mm_per_s": 1.89, "quadrupole_splitting_mm_per_s": 1.12, "Vzz_1e21_V_per_m2": -13.5, "asymmetry": 0, "Vzz_axis": "along c"}, "Sn2": {"isomer_shift_mm_per_s": 1.79, "quadrupole_splitting_mm_per_s": -1.22, "Vzz_1e21_V_per_m2": 14.8, "asymmetry": 0, "Vzz_axis": "along c"}, "Sn3": {"isomer_shift_mm_per_s": 1.6, "quadrupole_splitting_mm_per_s": -0.78, "Vzz_1e21_V_per_m2": 9.36, "asymmetry": 0, "Vzz_axis": "along c (towards a neighbouring Sn)"}}, "mean_isomer_shift_mm_per_s": 1.76}, "structure": {"cell": {"a": 4.111, "c": 30.119}, "sites": [["Zr", "2a", 0, 0, 0], ["Zr", "4e", 0, 0, 0.3275], ["Cu", "8g", 0, 0.5, 0.0947], ["Sn", "4d", 0, 0.5, 0.25], ["Sn", "4e", 0, 0, 0.1491], ["Sn", "4e", 0, 0, 0.4544]], "relaxed_in": "r²SCAN", "starting_structure": "a guess, made by putting other elements into another crystal's structure, and relaxing or resizing it with learned potentials"}, "ground_state": {"method": "r²SCAN", "program": "dft", "energy_above_hull_meV_per_atom": 78, "magnetic_order": "none"}, "notes_on_the_results": {"notes": ["By Löwdin's projections, Sn1's valence shell holds 1.34 s and 2.73 p electrons, of which the p orbital along the axis of Vzz holds 1.06 electrons, and the two across it 0.84 each on average; Sn2's valence shell holds 1.42 s and 3.16 p electrons, of which the p orbital along the axis of Vzz holds 0.97 electrons, and the two across it 1.09 each on average; Sn3's valence shell holds 1.39 s and 3.28 p electrons, of which the p orbital along the axis of Vzz holds 0.97 electrons, and the two across it 1.15 each on average. These counts move charge from anions to cations, so they compare only between sites with like neighbours, and to about 0.03 electron. In our tests such counts followed large changes of a gradient, but not always those of about 10%. In a few test crystals an s electron was worth about +3.6 mm/s of shift, and a p electron −0.4."]}, "run_times": {"this_property": ["r²SCAN single point with electric field gradients (13 atoms, 1,024 k-points): 10 s on 16 vCPUs (AMD EPYC).", "r²SCAN single point with electric field gradients (13 atoms, 400 k-points): 32 s on 4 vCPUs (Intel Xeon).", "r²SCAN single point (13 atoms, 400 k-points): 53 s on 4 vCPUs (Intel Xeon).", "Together these used 8.3 vCPU-minutes."]}}